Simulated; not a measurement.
{"fragment": "CH4", "formula": "CH4", "covered_by": "CH3*, 14 in the cell, or 8.9 a nm²", "face": "IrSi(011)", "about": "Part of a network of reactions for the thermal atomic layer deposition of IrSi on itself. The slab was cut from the crystal at rev-vdW-DF2's lattice (a = 5.556, b = 3.295, c = 6.265 Å), and is 7.4 Å thick, with its lowest 50% of atoms held and Si outermost. In rev-vdW-DF2 it had the lowest surface energy, by only 1 to 3%, of 38 endings of 9 low-index faces that aren't polar, each in its smallest cell, at chemical potentials midway between those of the film's equilibria with its two neighbouring solids. In rev-vdW-DF2's tests of this slab with Cl, CO and an adatom, a finer k-mesh than the energies' moved an energy of adsorption by up to 0.03 eV (1.6%), and more held layers by 0.07 eV (4.1%), where the percentages are of those energies' mean size.", "method": "Plane-wave PAW DFT in our DFT code. rev-vdW-DF2 made the structures and vibrations, from starts that learned potentials proposed, and r²SCAN+rVV10, optB88-vdW and RPBE are single points on those structures. optB88-vdW is close kin to rev-vdW-DF2, so their agreement shows little. RPBE has no dispersion, so it binds large fragments too weakly, to the slab and to each other. A star marks what is adsorbed. Energies are electronic, with no zero-point energy unless they say so. PET-MAD ran with D3 dispersion. The slab is Ir48Si48, with its lowest 48 atoms held, in a cell of 1.57 nm² by 27.5 Å, with a dipole correction. Its k-mesh is 2×2 shifted for structures and 2×2 shifted for energies, which are extrapolated from a Gaussian smearing of 0.2 eV. Each energy had a search for lower electronic states. rev-vdW-DF2's also tested for a magnet, and the other methods have spin only where it found one. In a bond or a structure the slab's atoms are marked (s) and the layer's (l), and z is from the slab's highest atom under the layer alone. Atoms count as bonded within 1.22 times the sum of their covalent radii plus 0.1 Å, and hollows of different stacking aren't told apart. Wavenumbers are with the slab held still, so by the reduced mass the stretch of a bond to one of its atoms is too low, by up to about half where that atom is much the lighter. The layer is held still too, so the stretch of a heavy atom's bond to one of its light atoms can be several times too low. The layer's copies are spectators, and whatever the equation names is added to them. Every structure has that same count, which stay whole on the slab but are arranged anew, and its energy is taken against the layer alone, as its own search arranged it, which needn't be the lowest way. What is added can squeeze the spectators into the rest of a small cell, which can cost more than on a wide face at this coverage. Only a metal atom that is added, bare or in a complex, may bond to spectators, and not if one of its ligands is their like. Any other bond to one counts as another species, and so as another step. Whether such a layer would form, or last at a process's temperature, isn't tested here.", "the_layer_alone_in_rev-vdW-DF2": {"copies_by_their_bonds": {"C to 1 Si": 8, "C to 1 Ir": 6}}, "known_errors": ["Against 9 binding energies of H, O and small molecules on Ru, Rh and Ir, derived from measurements, the mean absolute error was 0.33 eV (29% of the mean size) in rev-vdW-DF2, 0.49 (43%) in r²SCAN+rVV10, 0.33 (29%) in optB88-vdW and 0.29 (25%) in RPBE. In rev-vdW-DF2, all of them were too strong. RPBE's error is mostly that of NH₃ and two alkanes, which it binds too weakly or not at all. In rev-vdW-DF2, 7 differences between them of over 0.2 eV (0.61 on average) were 25% off, and 100% had the right sign. So rev-vdW-DF2 missed our pass mark (0.2 eV and 25%, with differences under 50% off and 85% right in sign). Trends between faces are barely tested. No measured case had a halogen, a precursor or a large ligand, or was on Mo or a compound.", "That check is of clean faces. Among spectators only two values were checked, water's binding among O on Ru and CO's barrier to burning among O on Rh (with 0.44 of a layer, against the measured 0.5), and the mean absolute error was 0.18 eV (20% of the mean size) in rev-vdW-DF2, 0.33 (37%) in r²SCAN+rVV10, 0.18 (21%) in optB88-vdW and 0.27 (30%) in RPBE. These are too few for a pass.", "A lower arrangement may exist. A fragment that is no step's reactant has seldom had such a start.", "Of 161 random states and tops on covered faces, a search twice as long from another seed found one lower by over 0.1 eV for 29 (18%), by 1.12 eV at most, and only a higher one for 25. It found one for 1 of the 2 that had none.", "In 14 random cases with no spin in the narrower cells, VASP's r²SCAN+rVV10 gave the saddles' heights over their two ends within 0.008 eV of this program's on average (1.0% of their mean size), and 0.04 eV at worst."], "search": "The learned potential PET-MAD relaxed 64 starts, and then 32 changes to the lowest. Another learned potential relaxed the lowest again. DFT relaxed 3 of the proposed structures.", "reaction": "CH4(g) → CH4*", "its_energy_eV": {"covered": {"rev-vdW-DF2": -0.13, "r²SCAN+rVV10": -0.14, "optB88-vdW": -0.18, "RPBE": 0.06, "range": "0.24 eV, 188% of their mean size (0.05 eV without RPBE)", "signs": "differ, but only by RPBE's"}, "clean": {"rev-vdW-DF2": -0.15, "r²SCAN+rVV10": -0.19, "optB88-vdW": -0.19, "RPBE": 0.09}}, "rise_from_the_clean_face_eV": {"rev-vdW-DF2": 0.02, "r²SCAN+rVV10": 0.05, "optB88-vdW": 0.01, "RPBE": -0.03, "range": "0.08 eV, of values near zero (0.04 eV without RPBE)", "signs": "too near zero to tell"}, "in_rev-vdW-DF2": {"bonded": "it lies clear of the slab", "bonded_on_the_clean_face": "no bond to the slab", "bonds_to_the_slab_Å": "none, and the nearest contact is 4.82 Å", "own_bonds_Å": {"C1–H2": 1.1, "C1–H3": 1.1, "C1–H4": 1.1, "C1–H5": 1.1}, "bader_charge_e": -0.0, "bader_charges_e": {"C1": 0.0, "H2": 0.0, "H3": -0.0, "H4": -0.0, "H5": 0.0}, "work_function_eV": {"the_layer_alone": 4.31, "with_it": 4.3}, "wavenumbers_cm-1": "29 43 52 79 83 102 1288 1291 1292 1507 1508 2950 3052 3056 3060", "to_the_nearest_spectators_Å": ["H2–H(l) 2.68", "H4–H(l) 2.78", "H3–H(l) 2.92"], "structure_Å": "C1 0.00 0.00 4.62; H2 0.31 0.91 4.10; H3 -0.89 -0.41 4.13; H4 0.81 -0.74 4.58; H5 -0.23 0.24 5.66; H(l) -1.44 1.82 2.28; H(l) 1.09 -2.55 2.49; H(l) -2.93 0.54 2.28"}, "run_times": ["a search for a fragment's layers with the learned potential PET-MAD (176 atoms): 4,402 s on 16 vCPUs (AMD EPYC).", "anneals by molecular dynamics, and relaxations with a learned potential, and not DFT (152 atoms): 132 s on one shared H100.", "relaxations with a learned potential, and not DFT, 2 runs (152 to 157 atoms): 1 s each on one shared H100.", "rev-vdW-DF2 relaxation of a slab in our DFT code, 8 runs (152 to 157 atoms): 132 to 518 s each on 16 vCPUs (AMD EPYC, Intel Xeon).", "rev-vdW-DF2 single point on a slab in our DFT code, with a search for lower electronic states, 6 runs (152 to 157 atoms): 42 to 1,157 s each on 16 vCPUs (AMD EPYC, Intel Xeon).", "a search for a fragment's poses with the learned potential PET-MAD (101 atoms): 152 s on 16 vCPUs (AMD EPYC).", "a search for a fragment's poses among spectators with the learned potential PET-MAD (157 atoms): 405 s on 16 vCPUs (AMD EPYC).", "r²SCAN+rVV10 single point on a slab in our DFT code, with a search for lower electronic states, 3 runs (152 to 157 atoms): 196 to 586 s each on 16 vCPUs (AMD EPYC, Intel Xeon).", "optB88-vdW single point on a slab in our DFT code, with a search for lower electronic states, 3 runs (152 to 157 atoms): 68 to 99 s each on 16 vCPUs (AMD EPYC, Intel Xeon).", "RPBE single point on a slab in our DFT code, with a search for lower electronic states, 3 runs (152 to 157 atoms): 25 to 37 s each on 16 vCPUs (AMD EPYC).", "rev-vdW-DF2 force constants of an adsorbate by finite differences in our DFT code (157 atoms): 947 s on 16 vCPUs (AMD EPYC)."]}